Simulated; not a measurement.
{"formula": "Rb2CePaSe4", "space_group": "P2/m", "property": "Bader charges", "method": {"name": "r²SCAN+rVV10, with Bader's analysis of the density", "program": "our DFT code", "known_error": "In our tests on over 100 crystals, our DFT code's and VASP's mean charges of an element differed by 0.01 e in the median, and by about 0.3 e at most, in perchlorates, where our DFT code's match a calculation with all the electrons."}, "notes": ["A Bader charge is not an oxidation state: in a salt it's usually smaller, and in an alloy it also counts how the atoms share the space.", "Our own script averages the atoms' charges, and gives any maximum of the density on a bond between two like atoms of a non-metal or metalloid to those atoms.", "Electrons between the atoms, as in an electride, count as an atom's unless the density has a maximum there.", "The values leave out spin–orbit coupling.", "The remaining notes are on the crystal's structure and ground state.", "Few compounds of Pa have been made, so a missing competing phase is likelier than usual.", "r²SCAN leaves the 4f electron of trivalent Ce at the Fermi level, which can make an insulator a metal. A partly filled 4f shell has several states in r²SCAN, and a calculation can end in one that is up to 0.1 eV per atom above the lowest.", "A partly filled 5f shell has several states in r²SCAN, and a calculation can end in one that is up to 0.1 eV per atom above the lowest, with another gap and another ranking of the magnetic orders.", "r²SCAN puts the filled 5f levels of protactinium too high and the empty ones too low, which can close a gap, and then makes its magnetic order unreliable.", "r²SCAN+rVV10 can give a metal moments that are too large, or that the real one lacks, and can choose the wrong order."], "caution": "The crystal's structure or ground state is in some doubt; see the notes after the results.", "structure": {"cell": {"a": 7.521, "b": 4.311, "c": 8.31, "beta": 107.44}, "sites": [["Rb", "1a", 0, 0, 0], ["Rb", "1e", 0.5, 0.5, 0], ["Ce", "1f", 0, 0.5, 0.5], ["Pa", "1g", 0.5, 0, 0.5], ["Se", "2m", 0.2417, 0, 0.7049], ["Se", "2n", 0.2718, 0.5, 0.2968]], "relaxed_in": "r²SCAN+rVV10", "starting_structure": "a calculated one from the Alexandria database"}, "values": {"mean_charges_e": {"Rb": 0.78, "Ce": 1.75, "Pa": 1.95, "Se": -1.32}, "mean_basin_volumes_Å3": {"Rb": 28.6, "Ce": 22.0, "Pa": 23.3, "Se": 38.6}}, "ground_state": {"method": "r²SCAN+rVV10", "program": "our DFT code", "energy_above_hull_meV_per_atom": 25, "magnetic_order": "ferromagnetic", "kind_of_order_is_decided_in_this_method": false}, "notes_on_the_results": {"notes": ["The remaining notes are on the crystal's structure and ground state.", "The ground state's moments on protactinium are the spins alone, without the orbital moments that spin–orbit coupling brings. The real moments on protactinium, and their order, may be quite different, or they may vanish.", "The magnetic order is undecided, since the lowest states are too close to rank with confidence.", "Spin–orbit coupling takes the ground state's density of states at the Fermi level from 0.39 to 0.51 per eV per atom."]}, "run_times": {"this_property": ["Our DFT code, r²SCAN+rVV10 single point with Bader charges (8 atoms, 336 k-points, spin-polarised): 2.3 min on 16 vCPUs (Intel Xeon)."]}}